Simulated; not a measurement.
{"film": "Mo", "face": "Mo(110)", "precursor": "MoOCl3", "co_reactants": ["NH3"], "about": "A calculated cycle of thermal atomic layer deposition (ALD), in growth on one face of the film itself, so it says nothing of nucleation on another material. Its values are calculated, and use a measurement only where they say so. The precursor and the process may never have been tried, and volatility wasn't calculated. * marks an adsorbed species, (g) a gas and (s) a solid. Formulas show which atoms are joined, and no multiple bonds.", "caveat": "In rev-vdW-DF2's tests of this slab with Cl, CO and an adatom, a finer k-mesh than the energies' moved an energy of adsorption by up to 0.03 eV (1.5%), a wider cell (where the site was the same) by 0.02 eV (0.8%), and more held layers by 0.02 eV (0.9%), where the percentages are of those energies' mean size.", "series": ["Thermal ALD on Mo(110) with NH3, in which the metal's precursor changes", "Thermal ALD on Mo(110) from MoOCl3, in which the co-reactant changes", "Thermal ALD from MoOCl3 and NH3, in which the film or its face changes"], "conditions": "MoOCl3 at 10 Pa for 2 s, then NH3 at 100 Pa for 10 s, each followed by 5 s in vacuum. Single MoOCl3 units are in equilibrium with larger molecules, which are taken to land as such units with no barrier.", "method": {"slab": "The slab was cut from the crystal at rev-vdW-DF2's lattice (a = 3.149 Å), and is 6.7 Å thick, with its lowest 50% of atoms held.", "dft": "Plane-wave PAW DFT in our DFT code. Each adsorbed fragment and each step was calculated alone on a slab about 11 to 14 Å wide. Learned potentials proposed poses and paths, and rev-vdW-DF2 gave the structures and the adsorbates' harmonic vibrations. r²SCAN+rVV10, optB88-vdW and RPBE are single points on those. optB88-vdW is close kin to rev-vdW-DF2, so their agreement shows little. RPBE has no dispersion, and can leave a molecule unbound on those structures, which acts as a false barrier to its landing, so its kinetics means little for bulky precursors.", "network": "The steps were listed by rule: the loss of each ligand, the scissions of small fragments, chosen transfers of H and of ligands, and the ways to volatile products. A step outside that list may be faster. A metal complex or silane that any of our cycles doses is taken only in the pose in which it lands, even where a step makes it on the face. Some have a form that is lower by 0.2 to about 2 eV, so such a step can be far too slow.", "rates": "Harmonic transition-state theory, on the adsorbates' own modes less a saddle's lowest, with those under 50 cm⁻¹ raised to that, and ideal gases with their full entropy. There's no tunnelling, and equivalent paths count once. Diffusion and a molecule's landing in its adsorbed state are assumed to have no barrier. An atom joins or leaves a solid, with no barrier, as a bare adatom. On a flat face a lone one usually lies well above the solid, so the last ligand may leave more easily at a real step or island. A metal atom can also do so with one of the face's O, as at a kink, and in a further run with one halogen. Either can give etching, which may or may not be real. Where DFT's layers of a compound film's own elements, or of Al or Zn, gather into islands, atoms also pass straight between those and the solids, which can speed etching as well as growth, though a step's values are a lone adatom's. Other atoms first have to leave theirs.", "simulation": "Our own mean-field rate equations, with 15 sites a nm² and nothing fitted to measurements, ran from the clean face for up to 100 cycles. Residues can go on building up for thousands, so even a growth that isn't marked as still changing may later fall, or stop. By-products never return, one with a metal, Si or B but no C or H leaves no faster than its vapour pressure in that functional allows (where it isn't also a reactant, and the calculated solids and 100 Pa of O2 can make it up; RPBE's is often many powers of ten above the others', and can give false etching), and the face keeps its structure. In a cycle, residues stay on top and block the face, and a solid that their chemical potentials favour is only noted. The precursor was also run by itself, on the steps that all its cycles on this face share, and once more with its metal's carbides, nitrides, oxides and phosphides free to grow and one atomic layer of the film within reach. Any carbon of its own can also become graphite, with no barrier, in a third such run, and in no other. In those three its own O, and its N except on a nitride, are crowded as its other fragments are. No other solid has a surface of its own, so the model can miss the growth of an oxide that ends a real window. The cycles ended sooner only where they repeated exactly, or were very slow to integrate. Any others are marked as still changing if their deposit varied by over 5% plus 0.005 atoms a nm² in the last 30, unless they swing. A swing's mean can depend on the time steps. Bare foreign adatoms that are under 1e-20 a site name no solid, unless the face also holds islands of them, or bare carbon chains.", "crowding": "A fragment's binding weakens as in DFT's layers of it, or of one with the same two or more atoms other than H, and steeply beyond the densest, which a small cell can make too sharp for a large ligand. Any other, and NH3, is raised by the layer's spreading pressure times its van der Waals footprint, and if it's volatile by at most its binding. Any attraction in DFT's layers is left out, unless single atoms gather into islands. A gas with a calculated vapour pressure counts as volatile above 1e-4 Pa, a sharp switch that can itself start or stop the growth. Only this cycle's own layers lend their curves, so another cycle on this face may crowd the same fragment differently. A molecule that may lie on top of the layer takes almost no room, so one that evaporates slowly can pile up past a layer. A metal complex's saddle is raised as its reactants are, and any other by the mean of its two sides. There are no hydrogen bonds between unlike species, so NH3 and H2O are hindered too much. In 5678 of our rev-vdW-DF2 calculations of a fragment or a saddle in a layer of another, made after this rule was chosen, the mean rise was 0.52 eV, and 0.80 eV by this rule, whose mean error was 0.50 eV (77% of the rises' mean size). 40% of those layers were of O, CO, Cl or F, and 75% on pure metals. A full layer can jam, since a step's products need their whole size in it, which can give a false lack of growth. Growth can be very sensitive to those sizes: making one residue 7% smaller cut one cycle's a hundredfold, and giving fragments that differ only in H their own sizes, in place of one, moved some onsets by over 200 K, in several functionals alike. The model also assumes that H crowds only H, that bare metal atoms crowd only each other, that a co-reactant's own O, N, halogen, Si, B, Al or Zn species crowd only each other (but for O beside a halide or oxide precursor), and that all the rest crowd each other. In DFT's layers those groups do crowd each other. The assumption stands in for a real layer's defects and for reactions on top of it, so the groups' amounts can add up to more than a real face holds. One further run has a single group."}, "checks_against_measurements": ["This model missed our pass mark against published processes (70% of each outcome right, and temperatures within 50 K, better than guessing their median and 75% in order). So did an earlier version, whose cases guided its changes. It ran at its own doses, on flat faces, and is fitted to no case, but wasn't built blind to any. Growth counted, self-limited or not, at any temperature that the paper tried, unless one foreign solid stayed favoured. The figures are rev-vdW-DF2's. Its new cases are too few for a pass. Of 6 processes that grew the metal, it grew it in 3, but all of those are just old cases with one more dose. In 6 that grew an oxide or a nitride, it grew no metal, but nothing else either. For 7 precursors, its temperatures of decomposition were a mean 219 K from the published ones (42% of the absolute temperature; +162 K with its sign), or 120 K (23%; +40 K) if their carbon can become graphite, against 85 K for guessing their median. Many of the published ones are only upper bounds, and one is disputed. On the old cases, which are no test of the changes, it grew the metal in 19 of the 24 that did (RPBE in 4, and rev-vdW-DF2 in 2 if every adsorbate crowds every other), and wrongly in 3 of the 11 that didn't. It was off by 78 K (16%; +58 K) in 18 lowest reported temperatures of growth, against 47 K for guessing, and by 267 K (50%; +255 K) in 8 of decomposition, or 126 K (24%; +37 K) with graphite, against 86 K. Temperatures outside 50 to 650 °C count as those ends, and without graphite 9 of the 15 precursors didn't decompose below 650 °C. Most of the processes that grew the metal burn the ligands of Ru, Rh or Ir, and none confirms the model's growth from a chloride, or of a silicide or an aluminide.", "Against the tabulated enthalpies of 26 whole reactions of 12 precursors (halides, carbonyls and RuO₄), for each molecule of precursor, the mean absolute error was 1.57 eV (47% of the mean size) in rev-vdW-DF2, 1.59 (47%) in r²SCAN+rVV10, 1.94 (57%) in optB88-vdW and 1.76 (52%) in RPBE. Every one was too far uphill in every method, so the methods' spread doesn't show this error. VASP repeated three of them in all but RPBE, and was a further 0.05 to 0.36 eV uphill (2% to 13% of the error). In rev-vdW-DF2, 93 differences between them of over 0.3 eV (5.1 on average) were 15% off, and 95% had the right sign. So rev-vdW-DF2 missed our pass mark (0.5 eV and 15%). For 3 that burn two precursors' ligands, the mean absolute error was 5.53 eV (8.9% of the mean size) in rev-vdW-DF2, 4.46 (7.1%) in r²SCAN+rVV10, 5.67 (9.1%) in optB88-vdW and 4.88 (7.8%) in RPBE. So rev-vdW-DF2 missed our pass mark (the same).", "Against 15 barriers of small molecules on Ru, Rh, Ir and NiAl, derived from measurements (three are those of functionals that match molecular beams, one of them RPBE), the mean absolute error was 0.41 eV (46% of the mean size) in rev-vdW-DF2, 0.50 (55%) in r²SCAN+rVV10, 0.35 (39%) in optB88-vdW and 0.16 (18%) in RPBE. On average rev-vdW-DF2 put the 7 from the gas 0.56 eV (77%) too low, the 5 splittings on the surface 0.29 eV (31%) too low and the 3 recombinations 0.28 eV (22%) too high. In rev-vdW-DF2, 29 differences between them of over 0.2 eV (0.87 on average) were 58% off, and 86% had the right sign. So rev-vdW-DF2 missed our pass mark (0.2 eV and 25%, with differences under 50% off and 85% right in sign). RPBE met it. Trends between faces are barely tested. No measured case had a halogen, a precursor or a large ligand, or was on Mo or a silicide.", "Against 9 binding energies of H, O and small molecules on Ru, Rh and Ir, derived from measurements, the mean absolute error was 0.33 eV (29% of the mean size) in rev-vdW-DF2, 0.49 (43%) in r²SCAN+rVV10, 0.33 (29%) in optB88-vdW and 0.29 (25%) in RPBE. In rev-vdW-DF2, all of them were too strong. RPBE's error is mostly that of NH₃ and two alkanes, which it binds too weakly or not at all. In rev-vdW-DF2, 7 differences between them of over 0.2 eV (0.61 on average) were 25% off, and 100% had the right sign. So rev-vdW-DF2 missed our pass mark (0.2 eV and 25%, with differences under 50% off and 85% right in sign). Trends between faces are barely tested. No measured case had a halogen, a precursor or a large ligand, or was on Mo or a compound."], "this_network": {"fragments": 36, "steps": {"with a saddle": 49, "with no saddle on their lowest proposed path": 4, "with an estimated top": 4, "dropped, since a fragment of theirs falls apart by itself": 2, "left out for want of a value": 1}, "layers": 9, "left_out": ["MoCl* + H* → Mo* + HCl*"]}, "how_steps_are_given": "Each functional's list is the reaction energy and the barrier (electronic, in eV), and log10 of the rate constant per second at 200, 300 and 400 °C. All are for the bare face, and count from reactants that lie apart, so crowding changes them. A rate is the constant times each reactant's coverage, and a landing's is for one site at its dose's pressure. The bonds and the prefactor are rev-vdW-DF2's, and the prefactor goes with the electronic barrier at 300 °C. The lists of fastest steps rank only scissions, chosen transfers and desorption, and not additions or most other reverse steps, which may be faster.", "cycle": {"simulation": "rev-vdW-DF2's at 375 °C", "outcome": "unlimited growth, with solid MoN favoured", "its last cycle's balance for each Mo atom, to two figures, without traces but with side reactions, which an endless supply of gas can make huge": "280000 MoOCl3(g) + 5.2 NH3(g) → Mo(s) + 5.3 MoOCl4(g) + 140000 MoCl4(g) + 140000 MoO2Cl2(g) + 0.31 MoCl3(g) + 1.1 MoOCl2(g) + 7.7 H2(g) + 2.6 N2(g)", "doubt": "For its gases to leave at 375 °C, the model's crowding has to weaken their binding: MoO2Cl2's by at least 2.5 eV, MoCl4's by at least 3.2 eV, MoOCl4's by at least 3.7 eV, MoOCl2's by at least 2.5 eV and MoCl3's by at least 2.4 eV. On a real face they may stay, or react in another way.", "route": "One closed route along that cycle's net flows, for one unit of Mo. Others run beside it, so its net reaction needn't be the balance. By rev-vdW-DF2's free energies, about 1e-2 Pa of each by-product would stop it, and the model lets none build up. On balance this route takes up no NH3.", "net": {"reaction": "6 MoOCl3(g) → Mo(s) + 4 MoOCl4(g) + MoO2Cl2(g)", "electronic energy, and free energy at 200, 300 and 400 °C with each gas at 1 bar, in eV": {"rev-vdW-DF2": [-1.16, 0.78, 1.17, 1.56], "r²SCAN+rVV10": [-0.24, 1.7, 2.09, 2.48], "optB88-vdW": [-0.93, 1.02, 1.4, 1.79], "RPBE": [0.4, 2.34, 2.73, 3.12]}, "agreement": "The functionals agree on the sign at 300 °C, where they differ by up to 1.56 eV, or 84% of its mean size.", "by_other_methods": {"about": "Enthalpy at 298 K, partly from measurement. The gases and the solid's free atoms are in each method, in Gaussians, with rev-vdW-DF2's vibrations. The atoms condense by their elements' measured enthalpies of sublimation (CRC Handbook, 2000), and a compound forms from its elements in rev-vdW-DF2. It has no spin–orbit coupling, whose lowering of a heavy atom would put deposition further downhill. No rate or simulation uses it. Against the tabulated enthalpies of 12 reductions of gaseous halides and oxides by H₂, the mean absolute error was 0.46 eV (20% of the mean size) in ωB97M-V, 0.55 (23%) in ωB97M(2) and 0.35 (15%) in CCSD(T). So ωB97M-V missed our pass mark (0.5 eV and 15%). On the 26 reactions by which the slabs' methods were checked, the mean absolute error was 0.72 eV (21% of the mean size) in ωB97M-V, 0.85 (25%) in ωB97M(2) and 0.32 (9.4%) in CCSD(T). On the 3 that burn ligands, the mean absolute error was 1.68 eV (2.7% of the mean size) in ωB97M-V, 1.68 (2.7%) in ωB97M(2) and 0.32 (2.1%) in CCSD(T) (on the 1 that gave a value). No scored case had Rh or Ir.", "enthalpy_at_25_°C_eV": {"CCSD(T)": -0.01, "ωB97M-V": 0.81, "ωB97M(2)": 0.04}}}, "doses": [{"dose": "MoOCl3", "sum": "6 MoOCl3(g) → Mo(s) + 4 MoOCl4(g) + MoO2Cl2(g)", "steps": [{"step": "MoOCl3(g) → MoOCl3*", "times": "6", "rev-vdW-DF2": [-5.36, 0.0, 3.7, 3.7, 3.7], "r²SCAN+rVV10": [-5.81, 0.0, 3.7, 3.7, 3.7], "optB88-vdW": [-5.28, 0.0, 3.7, 3.7, 3.7], "RPBE": [-3.18, 0.0, 3.7, 3.7, 3.7]}, {"step": "MoOCl3* → MoOCl2* + Cl*, with no saddle by assumption", "note": "Many starts of MoOCl3* fell apart as they relaxed on the learned potential PET-MAD, so the simulation lets it split and rejoin with no saddle, beside any path that has one. DFT didn't test that.", "reaction_energy_eV": {"rev-vdW-DF2": -0.36, "r²SCAN+rVV10": -0.29, "optB88-vdW": -0.4, "RPBE": -0.56}}, {"step": "MoOCl3* + Cl* → MoOCl4*", "times": "5", "rev-vdW-DF2": [1.06, 1.06, 1.4, 3.3, 4.7], "r²SCAN+rVV10": [1.11, 1.11, 0.9, 3.0, 4.4], "optB88-vdW": [1.06, 1.06, 1.3, 3.3, 4.7], "RPBE": [0.89, 0.89, 3.2, 4.9, 6.0], "bonds_at_the_saddle": "Mo–Cl 2.58 Å", "log10_prefactor": 12.7}, {"step": "MoOCl4* → MoCl4* + O*", "note": "In DFT further bonds parted beyond its top.", "rev-vdW-DF2": [-1.16, 0.16, 10.8, 11.0, 11.2], "r²SCAN+rVV10": [-1.18, 0.18, 10.5, 10.8, 11.0], "optB88-vdW": [-1.22, 0.12, 11.1, 11.4, 11.5], "RPBE": [-1.12, 0.12, 11.1, 11.3, 11.5], "bonds_at_the_saddle": "Mo–O 2.56 Å", "log10_prefactor": 12.4}, {"step": "MoOCl4* → MoOCl4(g)", "times": "4", "rev-vdW-DF2": [6.07, 6.07, -46.6, -35.5, -27.7], "r²SCAN+rVV10": [6.79, 6.79, -54.3, -41.8, -33.1], "optB88-vdW": [5.98, 5.98, -45.6, -34.7, -27.0], "RPBE": [3.88, 3.88, -23.3, -16.2, -11.3], "log10_prefactor": 17.9}, {"step": "MoCl4* → MoCl2* + 2 Cl*, with no saddle by assumption", "note": "Many starts of MoCl4* fell apart as they relaxed on the learned potential PET-MAD, so the simulation lets it split and rejoin with no saddle, beside any path that has one. DFT didn't test that.", "reaction_energy_eV": {"rev-vdW-DF2": -0.99, "r²SCAN+rVV10": -0.95, "optB88-vdW": -0.99, "RPBE": -1.17}}, {"step": "MoOCl2* + O* → MoO2Cl2*", "note": "In DFT further bonds parted beyond its top.", "rev-vdW-DF2": [0.33, 0.62, 5.9, 7.1, 7.9], "r²SCAN+rVV10": [0.31, 0.66, 5.4, 6.7, 7.5], "optB88-vdW": [0.39, 0.61, 6.0, 7.1, 7.9], "RPBE": [0.53, 0.61, 6.0, 7.1, 7.9], "bonds_at_the_saddle": "Mo–O 2.79 Å", "log10_prefactor": 12.5}, {"step": "MoO2Cl2* → MoO2Cl2(g)", "rev-vdW-DF2": [4.99, 4.99, -34.5, -25.3, -18.9], "r²SCAN+rVV10": [5.57, 5.57, -40.6, -30.4, -23.3], "optB88-vdW": [4.94, 4.94, -33.9, -24.9, -18.6], "RPBE": [2.88, 2.88, -12.0, -6.7, -3.1], "log10_prefactor": 18.6}, {"step": "MoCl2* → MoCl* + Cl*", "rev-vdW-DF2": [0.04, 0.38, 8.8, 9.5, 10.0], "r²SCAN+rVV10": [-0.01, 0.35, 9.1, 9.8, 10.2], "optB88-vdW": [0.06, 0.4, 8.6, 9.3, 9.9], "RPBE": [0.11, 0.49, 7.7, 8.6, 9.2], "bonds_at_the_saddle": "Mo–Cl 2.88 Å", "log10_prefactor": 12.8}, {"step": "MoCl* → Mo* + Cl*", "rev-vdW-DF2": [-0.3, 0.09, 11.7, 11.9, 12.0], "r²SCAN+rVV10": [-0.32, 0.08, 11.8, 12.0, 12.1], "optB88-vdW": [-0.28, 0.09, 11.7, 11.9, 12.0], "RPBE": [-0.19, 0.14, 11.2, 11.5, 11.6], "bonds_at_the_saddle": "Mo–Cl 2.72 Å", "log10_prefactor": 12.7}, {"step": "Mo* → Mo(s)", "reaction_energy_eV": {"rev-vdW-DF2": -1.12, "r²SCAN+rVV10": -1.18, "optB88-vdW": -1.03, "RPBE": -0.99}}]}]}, "competing_reactions": {"fastest_steps_of_each_reactant_and_ligand": {"MoOCl3*": [{"step": "MoOCl3* → MoOCl2* + Cl*, with no saddle by assumption", "values": "as above"}, {"step": "MoOCl3* → MoOCl2* + Cl*", "rev-vdW-DF2": [-0.36, 0.2, 10.3, 10.6, 10.9], "r²SCAN+rVV10": [-0.29, 0.24, 9.9, 10.3, 10.6], "optB88-vdW": [-0.4, 0.18, 10.5, 10.9, 11.1], "RPBE": [-0.56, 0.17, 10.6, 10.9, 11.1], "bonds_at_the_saddle": "Mo–Cl 3.12 Å", "log10_prefactor": 12.4}, {"step": "MoOCl3* → MoCl3* + O*", "note": "In DFT further bonds parted beyond its top.", "rev-vdW-DF2": [0.12, 0.57, 6.6, 7.6, 8.4], "r²SCAN+rVV10": [0.18, 0.62, 6.0, 7.2, 8.0], "optB88-vdW": [0.08, 0.53, 7.0, 8.0, 8.7], "RPBE": [-0.21, 0.46, 7.8, 8.6, 9.2], "bonds_at_the_saddle": "Mo–O 2.72 Å", "log10_prefactor": 12.6}, {"step": "MoOCl3* → MoOCl3(g)", "rev-vdW-DF2": [5.36, 5.36, -37.1, -27.3, -20.4], "r²SCAN+rVV10": [5.81, 5.81, -41.9, -31.3, -23.8], "optB88-vdW": [5.28, 5.28, -36.2, -26.6, -19.8], "RPBE": [3.18, 3.18, -13.8, -8.1, -4.1], "log10_prefactor": 19.8}], "NH3*": [{"step": "NH3* + N* → NH2* + NH*", "rev-vdW-DF2": [-0.63, 0.58, 7.3, 8.1, 8.7], "r²SCAN+rVV10": [-0.65, 0.62, 7.0, 7.8, 8.4], "optB88-vdW": [-0.62, 0.6, 7.1, 7.9, 8.5], "RPBE": [-0.45, 0.7, 6.1, 7.1, 7.8], "bonds_at_the_saddle": "N–H 1.22 Å, N–H 1.45 Å", "log10_prefactor": 13.2}, {"step": "NH3* → NH2* + H*", "rev-vdW-DF2": [-0.83, 0.76, 5.8, 6.9, 7.7], "r²SCAN+rVV10": [-0.9, 0.78, 5.7, 6.8, 7.6], "optB88-vdW": [-0.82, 0.82, 5.2, 6.4, 7.3], "RPBE": [-0.65, 0.92, 4.1, 5.5, 6.5], "bonds_at_the_saddle": "N–H 1.33 Å", "log10_prefactor": 13.6}, {"step": "NH3* → NH3(g)", "rev-vdW-DF2": [1.12, 1.12, 4.3, 6.2, 7.5], "r²SCAN+rVV10": [1.21, 1.21, 3.3, 5.4, 6.8], "optB88-vdW": [1.12, 1.12, 4.3, 6.2, 7.4], "RPBE": [0.67, 0.67, 9.1, 10.2, 10.8], "log10_prefactor": 16.0}]}, "the_precursor_alone": {"about": "One dose and purge of the precursor on the clean face at 400 °C, in rev-vdW-DF2's simulation.", "gases_given_off_less_taken_up_per_nm2": {"MoOCl3(g)": -42000, "MoCl4(g)": 21000, "MoO2Cl2(g)": 21000, "MoOCl4(g)": 1.0, "MoOCl2(g)": 0.3, "MoCl3(g)": 0.089}, "left_on_each_nm2": {"O*": 8.6, "Cl*": 4.0}, "doubt": "For its gases to leave at 400 °C, the model's crowding has to weaken their binding: MoCl4's by at least 3.1 eV, MoO2Cl2's by at least 2.4 eV, MoOCl4's by at least 3.6 eV and MoOCl2's by at least 2.4 eV. On a real face they may stay, or react in another way.", "one_of_its_routes": "MoOCl3(g) → 1/2 MoCl4(g) + 1/2 MoO2Cl2(g)", "steps": [{"step": "MoOCl3(g) → MoOCl3*", "values": "as above"}, {"step": "MoOCl3* → MoOCl2* + Cl*, with no saddle by assumption", "times": "1/2", "values": "as above"}, {"step": "MoOCl3* + Cl* → MoOCl4*", "times": "1/2", "values": "as above"}, {"step": "MoOCl4* → MoCl4* + O*", "times": "1/2", "values": "as above"}, {"step": "MoCl4* → MoCl4(g)", "times": "1/2", "rev-vdW-DF2": [5.74, 5.74, -42.1, -31.6, -24.3], "r²SCAN+rVV10": [5.91, 5.91, -43.9, -33.1, -25.5], "optB88-vdW": [5.64, 5.64, -41.0, -30.7, -23.5], "RPBE": [3.59, 3.59, -19.2, -12.7, -8.2], "log10_prefactor": 18.9}, {"step": "MoOCl2* + O* → MoO2Cl2*", "times": "1/2", "values": "as above"}, {"step": "MoO2Cl2* → MoO2Cl2(g)", "times": "1/2", "values": "as above"}]}, "by_thermodynamics": {"about": "Each reactant's most favourable overall reaction by itself or with the film, whatever its rate, among the calculated solids and this network's gases, by rev-vdW-DF2's free energy at 300 °C.", "MoOCl3": {"reaction": "Mo(s) + MoOCl3(g) → 3/2 MoCl2(s) + 1/2 MoO2(s)", "electronic energy, and free energy at 200, 300 and 400 °C with each gas at 1 bar, in eV": {"rev-vdW-DF2": [-2.56, -1.25, -0.99, -0.74], "r²SCAN+rVV10": [-2.8, -1.49, -1.23, -0.97], "optB88-vdW": [-2.76, -1.45, -1.2, -0.94], "RPBE": [-0.93, 0.38, 0.64, 0.9]}, "agreement": "The functionals disagree on the sign at 300 °C, where they differ by up to 1.87 eV, or 184% of its mean size."}, "NH3": {"reaction": "2 Mo(s) + NH3(g) → Mo2N(s) + 3/2 H2(g)", "electronic energy, and free energy at 200, 300 and 400 °C with each gas at 1 bar, in eV": {"rev-vdW-DF2": [-0.29, -0.78, -0.82, -0.86], "r²SCAN+rVV10": [-0.12, -0.61, -0.64, -0.69], "optB88-vdW": [-0.35, -0.84, -0.88, -0.92], "RPBE": [0.37, -0.12, -0.16, -0.2]}, "agreement": "The functionals agree on the sign at 300 °C, where they differ by up to 0.72 eV, or 115% of its mean size."}}, "decomposition_in_the_gas": {"method": "Single points in Gaussian bases in our DFT code, on PBE0-D3(BJ) structures, for the single steps that a search with the learned potential OrbMol-v2 found likeliest. Saddles have transition-state theory's rates, and bonds that break without one a ceiling, from rejoining at every collision. The rates are for 10 Pa of the vapour in 100 Pa of N2, and are forward ones alone, so less is lost where the products rejoin. Surfaces, chains and routes of several steps aren't counted, and can be far faster. Against 5 measured rates of silanes' and aluminium alkyls' eliminations at high pressure, the rates were off by a mean factor of 18.1 in ωB97M-V, 19.8 in PBE0-D3(BJ) and 86.0 in r²SCAN-D4. As free-energy barriers, in ωB97M-V, 8 differences between them of over 0.2 eV (0.68 on average) were 29% off, and 100% had the right sign. So ωB97M-V missed our pass mark (tenfold, with differences under 50% off and 85% right in sign). No transition metal's rate was checked, nor the slowing at low pressure. These rates aren't in the simulation.", "MoOCl3": {"fastest_at_400_°C": "MoOCl3 → MoOCl2 + Cl", "doubts": ["Some of these results are doubtful; see the notes after them."], "log10 of a ceiling on the calculated channels' forward rate per second at 200, 300 and 400 °C": {"ωB97M-V": [-18.6, -13.0, -9.1], "PBE0-D3(BJ)": [-19.8, -13.9, -9.9], "r²SCAN-D4": [-22.2, -15.8, -11.4], "ωB97M(2)": [-19.8, -13.9, -9.8], "CCSD(T)": [-18.5, -12.8, -9.0]}, "notes_on_the_results": {"doubts": ["The splitting of Mo2O2Cl6 isn't counted as decomposition. In ωB97M-V, 31.3% of the formula units in 10 Pa are single MoOCl3 at 100 °C, and 100% at 400 °C. The total lacks their reactions with each other, and the oligomers' own channels."]}}, "NH3": {"fastest_at_400_°C": "NH3 → NH2 + H", "log10 of a ceiling on the calculated channels' forward rate per second at 200, 300 and 400 °C": {"ωB97M-V": [-38.2, -29.6, -23.6], "PBE0-D3(BJ)": [-36.8, -28.6, -22.7], "r²SCAN-D4": [-36.3, -28.1, -22.3], "ωB97M(2)": [-38.4, -29.8, -23.8], "CCSD(T)": [-37.9, -29.4, -23.5]}}}}, "simulated_growth": {"about": "Simulated every 25 °C. Growth is the metal's atoms a nm² in the last cycle, and counts from 0.15. It's unlimited, as in chemical vapour deposition, if it's over 30 or if a dose of the precursor by itself still deposits over a quarter as much after 200 to 1,900 s of it, on the shared steps, which lack any traps or routes that this cycle's add. That deposit may then still be changing, by tenfold or more. What one reactant deposits otherwise is named at about that share, and etching is a net loss of the metal. Such rates assume an endless supply of gas. Self-limited growth needn't be saturated, since the cycle may clear the residues that stop a reactant by itself. A window is where growth is self-limited, the metal's share of the deposit is within 9 at.% of the film's, the precursor doesn't go on depositing with its residues, and no foreign solid is named. One is named only if it's favoured at the end of every dose (in unlimited growth, of the precursor's), among the elements and the incomplete set of compounds, nearly all binary, that were calculated. The face also has to hold over one atom a nm² of each of its foreign elements, even if only in whole ligands, so a solid may be favoured within a window too. Of several, the one that gains most for each of its atoms is named, though another may be more stable. Wherever growth passed those tests as self-limited, up to five cycles were also run with the precursor's dose 100 times as long, and likewise with that of any co-reactant with Al or Zn. The precursor's part of a deposit is its metal, and that co-reactant's is all the rest. Unless that part was then under 4.5 atoms a nm², or under 7.5 times the usual growth, whole runs followed with the dose 10 and 100 times as long, and one that swings gives its mean. A rise from one length to the next is steep if each usual dose's length adds over 0.15 atoms a nm², and over a quarter of the usual growth. Growth doesn't count as self-limited where that part passes 45 atoms a nm² (80 for the precursor on a metal, with a co-reactant of Si or B, or with one of Al or Zn where the precursor alone deposits under 0.15) with or after a steep rise, even if it then levels off. Where the hundredfold dose gave under 45, but over 13.5 and over 22.5 times the usual growth, a dose 1,000 times as long was run too, which counts only if its own rise is steep. All those runs start from the clean face, which a longer dose can poison sooner, so a rise can be missed. The amounts are given up to 400 °C, and not for the further runs. All four functionals put every checked deposition from a halide, a carbonyl or RuO4 too far uphill, by about half of its enthalpy's mean size, so a lack of growth, or etching, may be false even where they agree.", "doubt": "MoCl3 or MoCl4 or MoOCl2 leaves as fast as its vapour pressure in the model allows at 50 to 150 and 350 to 375 °C in optB88-vdW. That rate is an upper bound, and the pressure can be several powers of ten off, so any etching, onset or end of growth there is unsure. Growth counts as self-limited at 575 to 625 °C in rev-vdW-DF2, though it's unlimited at a lower temperature. Only thresholds tell the two apart, so it may still rise in step with the dose. Up to 400 °C the film is etched as MoO2Cl2 in only some functionals (325 °C in RPBE), so that may be their error. Up to 400 °C the film is etched as MoCl4 in only some functionals (350 to 400 °C in RPBE), so that may be their error. Near or below the simulated amounts of O*, DFT's layers rebuild the face or react, so their saturation is unsure, and a real face may go on reacting.", "rev-vdW-DF2": {"outcomes": {"50 to 350 °C": "no growth of Mo, with solid MoN favoured", "375 to 400 °C": "unlimited growth, with solid MoN favoured", "425 °C": "unlimited growth, with solid Mo2N favoured", "450 to 550 °C": "unlimited growth", "575 to 625 °C": "self-limited growth", "650 °C": "no growth of Mo"}, "°C": [100, 150, 200, 250, 300, 350, 400], "Mo in a cycle": [0, 0, 0.0059, 0.13, 0.14, 0.14, 0.18], "Mo from the precursor alone": [0, 0, 0.0059, 0.13, 0.14, 0.14, 0.18], "at_350_°C_where_the_cycles_give_no_growth": {"left_on_each_nm2": {"N*": 9.8, "O*": 8.3, "Cl*": 4.0}, "most_limiting_step": "MoOCl4* → MoOCl4(g), in the dose and purge of MoOCl3. Its barrier on the bare face is 6.07 eV. Made ten times faster both ways, it raises the growth a few cycles later from 0.14 to 1.1, the most of 16 tried that pile up no residue. Over the last 20 of 200 more cycles the mean growth is 1.1 with that haste, and 0.14 without."}}, "r²SCAN+rVV10": {"outcomes": {"50 °C": "no growth of Mo", "75 to 425 °C": "no growth of Mo, with solid MoN favoured", "450 to 650 °C": "no growth of Mo, with solid MoO2 favoured"}, "°C": [100, 150, 200, 250, 300, 350, 400], "Mo in a cycle": [0, 0, 0, 0, 0, 0, 0], "Mo from the precursor alone": [0, 0, 0, 0, 0, 0, 0], "at_400_°C_where_the_cycles_give_no_growth": {"left_on_each_nm2": {"O*": 14, "N*": 10}}}, "optB88-vdW": {"outcomes": {"50 to 400 °C": "no growth of Mo, with solid MoN favoured", "425 to 450 °C": "no growth of Mo, with solid Mo2N favoured", "475 to 575 °C": "no growth of Mo", "600 to 625 °C": "no growth of Mo, with solid MoO2 favoured", "650 °C": "etching"}, "°C": [100, 150, 200, 250, 300, 350, 400], "Mo in a cycle": [0, 0, 0.0056, 0.067, 0.069, 0.081, 0.077], "Mo from the precursor alone": [0, 0.0054, 0.0056, 0.067, 0.069, 0.081, 0.076], "at_400_°C_where_the_cycles_give_no_growth": {"left_on_each_nm2": {"O*": 11, "N*": 8.1, "Cl*": 2.5}, "most_limiting_step": "MoOCl4* → MoOCl4(g), in the dose and purge of MoOCl3. Its barrier on the bare face is 5.98 eV. Made ten times faster both ways, it raises the growth a few cycles later from 0.077 to 1, the most of 19 tried that pile up no residue. Over the last 20 of 200 more cycles the mean growth is 1 with that haste, and 0.077 without."}}, "RPBE": {"outcomes": {"50 to 300 °C": "no growth of Mo", "325 to 650 °C": "etching"}, "°C": [100, 150, 200, 250, 300, 350, 400], "Mo in a cycle": [0, 0, 0, 0, 0, -0.56, -2.0], "Mo from the precursor alone": [0, 0, 0, 0, 0, 0, -2.0], "at_300_°C_where_the_cycles_give_no_growth": {"left_on_each_nm2": {"O*": 14, "N*": 7.9}}}, "rev-vdW-DF2, if every adsorbate crowds every other": {"50 to 250 °C": "no growth of Mo", "275 to 400 °C": "no growth of Mo, with solid MoN favoured", "425 °C": "unlimited growth, with solid MoN favoured", "450 to 500 °C": "unlimited growth", "525 to 650 °C": "no growth of Mo"}, "rev-vdW-DF2, if a metal atom can join or leave the film with one halogen, as at a kink": {"50 to 250 °C": "no growth of Mo, with solid MoN favoured", "275 °C": "unlimited growth, with solid MoN favoured", "300 to 325 °C": "no growth of Mo, with solid MoN favoured", "350 to 400 °C": "unlimited growth, with solid MoN favoured", "425 °C": "unlimited growth, with solid Mo2N favoured", "450 to 575 °C": "unlimited growth", "600 °C": "self-limited growth", "625 °C": "no growth of Mo", "650 °C": "etching"}}, "one_simulated_cycle": {"about": "Cycle 10 of rev-vdW-DF2's simulation at 375 °C, on each nm². Only the largest amounts are given.", "doses": [{"dose": "MoOCl3", "gases_given_off_less_taken_up": {"MoOCl3(g)": -44000, "MoO2Cl2(g)": 22000, "MoCl4(g)": 22000, "MoOCl4(g)": 0.86, "MoOCl2(g)": 0.17, "N2(g)": 0.11, "MoCl3(g)": 0.049}, "left_after_its_purge": {"N*": 9.1, "O*": 8.5, "Cl*": 4.0}}, {"dose": "NH3", "gases_given_off_less_taken_up": {"H2(g)": 1.2, "NH3(g)": -0.83, "N2(g)": 0.3}, "left_after_its_purge": {"N*": 9.3, "O*": 8.5, "Cl*": 3.9}}]}, "simulated_window_up_to_400_°C": {"rev-vdW-DF2": "none", "r²SCAN+rVV10": "none", "optB88-vdW": "none", "RPBE": "none", "agreement": "No functional has one.", "rev-vdW-DF2, if every adsorbate crowds every other": "none", "rev-vdW-DF2, if the steps whose tops weren't found have no barrier": "none", "rev-vdW-DF2, if a metal atom can join or leave the film with one halogen, as at a kink": "none"}}